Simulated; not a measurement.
{"step": "Al(N(CH3)2)2(iPr-amd)* → Al(N(CH3)2)2* + iPr-amd*", "abbreviations": {"iPr-amd": "N,N'-diisopropylacetamidinate, C8H17N2"}, "face": "Ni₂Al₃(10-11)", "about": "Part of a network of reactions for the thermal atomic layer deposition of Ni2Al3 on itself. The slab was cut from the crystal at rev-vdW-DF2's lattice (a = 4.023, c = 4.895 Å), and is 8.5 Å thick, with its lowest 56% of atoms held and Al outermost. In rev-vdW-DF2 it had the lowest surface energy of 27 endings of 9 low-index faces that aren't polar, each in its smallest cell, at chemical potentials midway between those of the film's equilibria with its two neighbouring solids. In rev-vdW-DF2's tests of this slab with Cl, CO and an adatom, a finer k-mesh than the energies' moved an energy of adsorption by up to 0.01 eV (0.9%), a wider cell (where the site was the same) by 0.01 eV (0.9%), and more held layers by 0.04 eV (2.9%), where the percentages are of those energies' mean size.", "method": "Plane-wave PAW DFT in our DFT code. rev-vdW-DF2 made the structures and vibrations, from starts that learned potentials proposed, and r²SCAN+rVV10, optB88-vdW and RPBE are single points on those structures. optB88-vdW is close kin to rev-vdW-DF2, so their agreement shows little, and RPBE has no dispersion, so it binds large fragments too weakly. A star marks what is adsorbed. Each fragment is alone in its cell on a clean face, where a film that grows is crowded and rough. Energies are electronic, with no zero-point energy unless they say so. The slab is Al96Ni48, with its lowest 80 atoms held, in a cell of 1.93 nm² by 27.5 Å, with a dipole correction. Its k-mesh is 2×2 shifted for structures and 3×3 for energies, which are extrapolated from a Gaussian smearing of 0.2 eV. Each energy had a search for lower electronic states. rev-vdW-DF2's also tested for a magnet, and the other methods have spin only where it found one. Wavenumbers are with the slab held still, so by the reduced mass the stretch of a bond to one of its atoms is too low, by up to about half where that atom is much the lighter. Reactants and products are each at their lowest found, and apart, from runs that aren't among those timed here. Free molecules and solids were relaxed in rev-vdW-DF2 too, in cells and meshes of their own, and each method has one cutoff for them and the slab. Atoms count as bonded within 1.22 times the sum of their covalent radii plus 0.1 Å, and hollows of different stacking aren't told apart.", "search": "The learned potential PET-MAD began 64 scans, and refined the lowest, which it also tried at 24 other places. Another learned potential climbed from 32 copies of the lowest tops. DFT tried 3 of the lowest paths, and a lower one may exist. Moves between sites and conformers are taken to be faster than the step. One calculator jumped between all these structures, which is the likely cause of any warning on its trajectory's energy.", "known_errors": ["Against 15 barriers of small molecules on Ru, Rh, Ir and NiAl, derived from measurements (three are those of functionals that match molecular beams, one of them RPBE), the mean absolute error was 0.41 eV (46% of the mean size) in rev-vdW-DF2, 0.50 (55%) in r²SCAN+rVV10, 0.35 (39%) in optB88-vdW and 0.16 (18%) in RPBE. On average rev-vdW-DF2 put the 7 from the gas 0.56 eV (77%) too low, the 5 splittings on the surface 0.29 eV (31%) too low and the 3 recombinations 0.28 eV (22%) too high. In rev-vdW-DF2, 29 differences between them of over 0.2 eV (0.87 on average) were 58% off, and 86% had the right sign. So rev-vdW-DF2 missed our pass mark (0.2 eV and 25%, with differences under 50% off and 85% right in sign). RPBE met it. Trends between faces are barely tested. No measured case had a halogen, a precursor or a large ligand, or was on Mo or a silicide.", "In all 26 whole reactions that were checked against tabulated enthalpies (of metal halides, carbonyls and RuO₄), all four methods put the way from the gaseous precursor to the film too far uphill, by a mean 1.6 to 1.9 eV a molecule (47% to 57% of the mean size). Their spread doesn't show this error, and how it's shared among the steps is unknown.", "A random 162 steps were searched again on PET-MAD alone, about three times as hard and from another seed. In rev-vdW-DF2 its top was over 0.1 eV lower (about 14% of a typical barrier) in 24, and that much higher in 11. Only 10 of the lower ones were converged saddles that lead to the products, and those were at most 0.5 eV lower.", "As a test of the program alone, VASP made r²SCAN+rVV10 single points on the same structures for 1099 steps of smaller fragments without spin. Its barriers differed from our DFT code's by a mean 0.004 eV (0.6% of their mean size), and by at most 0.03."], "outcome": "The top is a saddle that was converged on DFT's forces, with a negative curvature along its mode. DFT relaxations from its two sides gave the structures before and after it. Those could stop at 0.05 eV/Å, so either may be a shelf and no true minimum.", "top_above_the_reactants_eV": {"rev-vdW-DF2": 1.27, "r²SCAN+rVV10": 1.49, "optB88-vdW": 1.24, "RPBE": 1.51, "range": "0.27 eV, 20% of their mean size (0.25 eV without RPBE)"}, "top_above_the_free_molecule_eV": {"rev-vdW-DF2": -1.25, "r²SCAN+rVV10": -1.25, "optB88-vdW": -1.37, "RPBE": 1.28, "range": "2.65 eV, 206% of their mean size (0.12 eV without RPBE)", "signs": "differ, but only by RPBE's"}, "reaction_energy_eV": {"rev-vdW-DF2": -0.82, "r²SCAN+rVV10": -0.81, "optB88-vdW": -0.77, "RPBE": -0.9, "range": "0.13 eV, 16% of their mean size (0.05 eV without RPBE)", "signs": "agree"}, "rates": {"about": "By transition-state theory, at kT/h over the highest in free energy of the top and the two sides, with no tunnelling, diffusion or count of equivalent paths. Where two fragments meet, a constant is per site, and is to be multiplied by both coverages. The adsorbate's atoms vibrate harmonically on a rigid slab, with imaginary modes and those under 50 cm⁻¹ raised to that, which understates the entropy of what is loosely bound.", "°C": [200, 300, 400], "forward": {"rev-vdW-DF2_zero_point_change_to_the_top_eV": -0.05, "rev-vdW-DF2_prefactor_over_the_top_at_300_°C_per_s": "4.1e+12", "log10_rate_constant_per_s": {"rev-vdW-DF2": [-0.4, 1.9, 3.5], "r²SCAN+rVV10": [-2.7, 0.0, 1.9], "optB88-vdW": [-0.1, 2.2, 3.8], "RPBE": [-3.0, -0.3, 1.7], "range": [2.9, 2.5, 2.1], "range_without_RPBE": [2.6, 2.2, 1.9]}}, "backward": {"rev-vdW-DF2_zero_point_change_to_the_top_eV": -0.04, "rev-vdW-DF2_prefactor_over_the_top_at_300_°C_per_s": "1.9e+12", "log10_rate_constant_per_s": {"rev-vdW-DF2": [-9.6, -5.8, -3.1], "r²SCAN+rVV10": [-11.7, -7.5, -4.6], "optB88-vdW": [-8.7, -5.0, -2.4], "RPBE": [-13.0, -8.6, -5.5], "range": [4.3, 3.6, 3.1], "range_without_RPBE": [3.0, 2.5, 2.2]}}, "from_the_gas": {"about": "Of an ideal gas that is trapped at every collision, and then either leaves or takes this step, on 15 sites a nm².", "collisions_per_site_and_s_at_10_Pa": [5000.0, 4600.0, 4200.0], "log10_chance_per_collision": {"rev-vdW-DF2": [0.0, -0.1, -1.0], "r²SCAN+rVV10": [0.0, -0.1, -0.9], "optB88-vdW": [0.0, 0.0, -0.3], "RPBE": [-24.2, -21.7, -19.9], "range": [24.2, 21.7, 19.6], "range_without_RPBE": [0.0, 0.1, 0.7]}}}, "in_rev-vdW-DF2": {"apart": {"Al(N(CH3)2)2(iPr-amd)*": "Al to 4 Al; N to 1 Al (×2)", "Al(N(CH3)2)2*": "Al to 3 Al and 1 Ni; N to 1 Al (×2)", "iPr-amd*": "N to 1 Al (×2)"}, "along_the_path": {"before": {"eV_against_the_top_on_the_structures_mesh": -0.41, "parting_Al1–N18_Å": 2.0, "bonded": "Al to 2 Al; N to 1 Al (×2)"}, "top": {"eV_against_the_top_on_the_structures_mesh": 0.0, "parting_Al1–N18_Å": 2.64, "bonded": "Al to 2 Al; N to 1 Al (×3)"}, "after": {"eV_against_the_top_on_the_structures_mesh": -0.77, "parting_Al1–N18_Å": 5.24, "bonded": "Al to 3 Al; N to 1 Al (×3)"}}, "at_the_top": {"bonds_to_the_slab_Å": {"Al1–Al(s)": [2.6, 2.98], "N7–Al(s)": [1.99], "N18–Al(s)": [2.3], "N33–Al(s)": [2.06]}, "own_bonds_Å": {"C2–C6": 1.51, "C6–N7": 1.33, "N7–C8": 1.49, "C8–C10": 1.53, "C8–C14": 1.54, "C6–N18": 1.38, "N18–C19": 1.51, "C19–C21": 1.54, "C19–C25": 1.52, "Al1–N33": 1.97, "C29–N33": 1.47, "N33–C34": 1.48, "Al1–N42": 1.82, "C38–N42": 1.45, "N42–C43": 1.45}, "bader_charge_e": -1.61, "bader_charges_e": {"Al1": 1.24, "C2": 0.02, "C6": 0.91, "N7": -1.35, "C8": 0.31, "C10": 0.02, "C14": 0.01, "N18": -1.25, "C19": 0.31, "C21": 0.0, "C25": 0.01, "C29": 0.29, "N33": -1.49, "C34": 0.26, "C38": 0.36, "N42": -1.39, "C43": 0.35}, "work_function_eV": {"clean": 3.88, "with_it": 3.08}, "largest_move_of_a_slab_atom_Å": 0.42, "wavenumbers_cm-1": "79i 41 51 60 72 76 99 113 118 130 131 133 150 156 164 165 175 189 199 202 216 220 234 238 244 255 272 280 287 294 304 313 335 347 370 376 393 420 451 468 479 497 503 507 569 608 671 765 790 858 886 891 901 903 932 941 962 984 995 999 1018 1053 1057 1077 1080 1094 1106 1111 1121 1122 1124 1151 1156 1159 1197 1246 1262 1275 1284 1320 1335 1341 1345 1353 1357 1365 1367 1390 1398 1406 1411 1415 1416 1417 1420 1424 1426 1428 1431 1432 1434 1440 1447 1450 1453 1464 1468 1476 1487 2767 2818 2821 2828 2837 2851 2884 2895 2901 2921 2923 2936 2937 2961 2962 2963 2971 2971 2978 2983 2991 3000 3009 3014 3023 3054 3058 3070 3138", "structure_Å": "Al1 0.00 0.00 2.55; C2 0.00 -3.17 4.42; H3 0.53 -2.51 5.10; H4 0.36 -4.20 4.57; H5 -1.05 -3.14 4.70; C6 0.17 -2.73 2.98; N7 -0.86 -2.81 2.14; C8 -2.21 -3.26 2.60; H9 -2.75 -3.36 1.63; C10 -3.00 -2.21 3.38; H11 -3.03 -1.26 2.83; H12 -4.04 -2.56 3.50; H13 -2.59 -2.01 4.38; C14 -2.30 -4.67 3.20; H15 -1.53 -5.33 2.78; H16 -2.22 -4.69 4.30; H17 -3.28 -5.09 2.95; N18 1.39 -2.25 2.54; C19 2.51 -2.75 3.42; H20 2.20 -2.65 4.47; C21 2.78 -4.24 3.16; H22 1.86 -4.82 3.04; H23 3.36 -4.67 4.00; H24 3.39 -4.37 2.25; C25 3.83 -1.98 3.34; H26 4.60 -2.57 3.87; H27 3.78 -1.00 3.82; H28 4.18 -1.86 2.30; C29 2.79 1.21 2.86; H30 2.68 1.15 3.95; H31 3.37 0.36 2.48; H32 3.36 2.13 2.63; N33 1.47 1.26 2.19; C34 0.85 2.54 2.60; H35 1.41 3.39 2.16; H36 0.88 2.65 3.70; H37 -0.20 2.60 2.27; C38 0.49 0.08 5.43; H39 1.45 -0.38 5.13; H40 0.72 1.08 5.84; H41 0.08 -0.52 6.27; N42 -0.43 0.13 4.31; C43 -1.71 0.71 4.71; H44 -2.38 0.79 3.84; H45 -2.22 0.10 5.48; H46 -1.59 1.73 5.13; Al(s) 1.58 0.86 0.18; Al(s) -1.32 0.28 0.32; Al(s) -0.73 -2.59 0.17; Al(s) 1.89 -1.95 0.32"}}, "notes": ["Whatever has over nine atoms other than H is in a wider cell than the rest. Each energy is taken against its own cell's clean slab.", "No barrier was sought between the gas and its adsorbed state."], "run_times": ["a search for a fragment's poses with the learned potential PET-MAD (190 atoms): 2,931 s on 16 vCPUs (Intel Xeon).", "a search for a step's saddles with the learned potential PET-MAD (190 atoms): 8,224 s on 16 vCPUs (Intel Xeon).", "rev-vdW-DF2 search for a saddle and its ends in our DFT code, with the learned potential PET-MAD choosing the steps, 2 runs (190 atoms): 1,164 to 3,861 s each on 16 vCPUs (AMD EPYC, Intel Xeon).", "rev-vdW-DF2 relaxation of a slab in our DFT code (144 atoms): 128 s on 16 vCPUs (Intel Xeon).", "rev-vdW-DF2 single point on a slab in our DFT code, with a search for lower electronic states, 2 runs (144 atoms): 99 to 707 s each on 16 vCPUs (AMD EPYC, Intel Xeon).", "r²SCAN+rVV10 single point on a slab in our DFT code, with a search for lower electronic states, 2 runs (144 to 190 atoms): 380 to 1,128 s each on 16 vCPUs (Intel Xeon).", "optB88-vdW single point on a slab in our DFT code, with a search for lower electronic states, 2 runs (144 to 190 atoms): 102 to 316 s each on 16 vCPUs (AMD EPYC, Intel Xeon).", "RPBE single point on a slab in our DFT code, with a search for lower electronic states, 2 runs (144 to 190 atoms): 76 to 93 s each on 16 vCPUs (AMD EPYC).", "searches for saddles and their ends with a learned potential, and not DFT (190 atoms): 36 s on one shared H100.", "a run of our DFT code that needed more memory (190 atoms): 405 s on 16 vCPUs (Intel Xeon).", "rev-vdW-DF2 single point on a slab in our DFT code, with a search for lower electronic states (190 atoms): 446 s on 32 vCPUs (Intel Xeon).", "rev-vdW-DF2 force constants of an adsorbate by finite differences in our DFT code, 8 runs (190 atoms): 1,074 to 1,896 s each on 16 vCPUs (AMD EPYC, Intel Xeon)."]}